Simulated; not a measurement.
{"formula": "CoRhGa2", "space_group": "P4/mmm", "property": "relaxed structure and formation energy", "method": {"name": "r²SCAN", "program": "dft", "known_error": "On magnetic metals in our tests, it missed measured formation enthalpies by 0.08 eV per atom and volumes by 2% on average. Its competing phases and elements may have used any of our builds. Put on one zero, their energies agreed within 0.13 meV per atom in nine of ten, but about one magnetic run in fifty ended in another state."}, "notes": ["A learned potential took the relaxation's first steps, and DFT finished it. No distortion of lower symmetry was looked for, except any that an order of spins or orbitals brings, so the crystal may be unstable against one.", "The hull is built from a list of measured and predicted phases of these elements, in the same method. Most of those were relaxed by a learned potential and then loosely by DFT, which in a few left the potential's cell as it was.", "In our tests the cohesive energies of 22 transition metals missed by 0.4 eV per atom on average, and a compound carries its elements' errors in proportion.", "The states at the Fermi level are averaged over about 0.1 eV.", "The formation energy is relative to ferromagnetic fcc Co (lower in r²SCAN than its usual form), fcc Rh and α-Ga.", "r²SCAN puts the magnetic metals Cr, Fe and Co too low in energy beside many of their compounds, so one that has been made can seem unstable, most of all where that element is among its competing phases. In our tests, the formation energies of CoSb, Co₂P, Zr₂Co, HfCo₂, FeGe, FeSi and Cr₃Si lay about 0.1 to 0.2 eV per atom above measured ones, but those of Pt's alloys with Cr or Fe (CrPt₃, FePt, FePt₃ and Fe₃Pt) lay about as far below.", "r²SCAN can give a metal moments that are too large, or that the real one lacks, and can choose the wrong order."], "caution": "Some of these results are doubtful; see the notes after them.", "values": {"formation_energy_eV_per_atom": -0.451, "energy_above_hull_meV_per_atom": 7, "cohesive_energy_eV_per_atom": 4.41, "band_gap_eV": 0.0, "states_at_fermi_level_per_eV_per_atom": 0.34, "unenhanced_sommerfeld_coefficient_mJ_per_K2_per_mol_of_atoms": 0.81, "density_g_per_cm3": 9.88, "volume_Å3_per_atom": 12.66, "magnetic_order": "antiferromagnetic", "kind_of_order_is_decided_in_this_method": true, "net_moment_μB_per_formula_unit": 0.0, "dimensions_of_bonding": 3, "is_polar": false, "nearest_neighbours_Å": {"Co–Ga": 2.5, "Rh–Ga": 2.59}, "neighbours": {"Co": "8 Ga at 2.50 Å, 4 Co at 2.93 Å and 2 Rh at 2.96 Å", "Rh": "8 Ga at 2.59 Å, 4 Rh at 2.93 Å and 2 Co at 2.96 Å", "Ga": "4 Co at 2.50 Å, 4 Rh at 2.59 Å and 5 Ga (1 at 2.79 and 4 at 2.93 Å)"}, "lowest_mixture_of_other_formulas": [{"formula": "CoGa", "space_group": "Pm-3m", "share_of_atoms": 0.5, "formation_energy_eV_per_atom": -0.189, "structure_is_from": "the Materials Project"}, {"formula": "RhGa", "space_group": "Pm-3m", "share_of_atoms": 0.5, "formation_energy_eV_per_atom": -0.727, "structure_is_from": "the Materials Project"}], "energy_above_that_mixture_meV_per_atom": 7}, "structure": {"cell": {"a": 2.926, "c": 5.914}, "sites": [["Co", "1a", 0, 0, 0], ["Rh", "1b", 0, 0, 0.5], ["Ga", "2h", 0.5, 0.5, 0.2363]], "relaxed_in": "r²SCAN", "before_relaxation": {"source": "a calculated one from the Alexandria database", "space_group": "P4/mmm", "cell": {"a": 2.979, "c": 5.863}, "sites": [["Co", "1a", 0, 0, 0], ["Rh", "1b", 0, 0, 0.5], ["Ga", "2h", 0.5, 0.5, 0.2345]]}}, "notes_on_the_results": {"notes": ["Learned potentials relaxed some other structures of this formula and put them higher, and DFT didn't calculate them, so one may still be lower. The nearest is in space group Fm-3m, and is estimated to lie about 25 meV per atom higher.", "The relaxed crystal is itself among the listed phases, one from Alexandria.", "In its magnetic order, a distortion strains the crystal by up to 0.5%, which is averaged out in the structure that is given."]}, "run_times": {"relaxation_and_ground_state": ["The learned potential PET-OMat, first guess at the structure, which DFT may not use (4 atoms): 8 s on 4 vCPUs (Intel Xeon).", "r²SCAN single point, 12 runs: from 5 s (4 atoms, 576 k-points, light settings) to 35 s (16 atoms, 144 k-points, spin-polarised, light settings) on 4 vCPUs (AMD EPYC), summing to 3.0 min.", "r²SCAN single point (8 atoms, 2,048 k-points, spin-polarised): 20 s on 16 vCPUs (AMD EPYC).", "r²SCAN relaxation (4 atoms, 810 k-points, spin-polarised, 5 steps): 17 s on 4 vCPUs (AMD EPYC).", "r²SCAN relaxation, 4 runs (spin-polarised): from 11 s (8 atoms, 400 k-points, 5 steps) to 28 s (8 atoms, 2,048 k-points, 5 steps) on 16 vCPUs (AMD EPYC), summing to 67 s.", "r²SCAN single point with band energies (8 atoms, 2,048 k-points, bands at 348 k-points, spin-polarised): 22 s on 16 vCPUs (AMD EPYC).", "Together these used 43 vCPU-minutes."]}}